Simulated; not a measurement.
{"formula": "LiTl2CuSe4", "space_group": "I-4", "property": "relaxed structure and formation energy", "method": {"name": "r²SCAN+rVV10", "program": "dft"}, "notes": ["A learned potential took the relaxation's first steps, and DFT finished it. No distortion of lower symmetry was looked for, except any that an order of spins or orbitals brings, so the crystal may be unstable against one.", "The values with spin–orbit coupling rest on a further run, with no atom moved. All the others leave it out.", "The hull is built from a list of measured and predicted phases of these elements, in the same method. Most of those were relaxed by a learned potential and then loosely by DFT, which in a few left the potential's cell as it was.", "In our tests the cohesive energies of 22 transition metals missed by 0.4 eV per atom on average, and a compound carries its elements' errors in proportion.", "Without spin–orbit coupling, which lowers free atoms of Tl, Pb, Bi and Po, the cohesive energy is too high.", "A label such as Tl1 counts that element's sites, in the structure's order.", "The formation energy is relative to bcc Li, hcp Tl, fcc Cu and trigonal Se.", "Our list of phases has no other structure of this formula, so none was compared.", "r²SCAN+rVV10 puts Cu's and Ag's filled d levels too high, so such a compound's gap is typically 0.6 to 1.1 eV too narrow, and can close."], "caution": "Some of these results are doubtful; see the notes after them.", "structure": {"cell": {"a": 5.884, "c": 12}, "sites": [["Li", "2a", 0, 0, 0], ["Tl", "2b", 0, 0, 0.5], ["Tl", "2c", 0, 0.5, 0.25], ["Cu", "2d", 0, 0.5, 0.75], ["Se", "8g", 0.2155, 0.2589, 0.871]], "relaxed_in": "r²SCAN+rVV10", "before_relaxation": {"source": "a calculated one, made by putting other elements into a structure from the Materials Project or the Crystallography Open Database and relaxing it with the learned potential PET-OMat", "space_group": "I-4", "cell": {"a": 6.04, "c": 12}, "sites": [["Li", "2a", 0, 0, 0], ["Tl", "2b", 0, 0, 0.5], ["Tl", "2c", 0, 0.5, 0.25], ["Cu", "2d", 0, 0.5, 0.75], ["Se", "8g", 0.2163, 0.261, 0.871]]}}, "values": {"formation_energy_eV_per_atom": -0.496, "energy_above_hull_meV_per_atom": 9, "cohesive_energy_eV_per_atom": 3.15, "band_gap_eV": 0.0, "states_at_fermi_level_per_eV_per_atom": 0.003, "unenhanced_sommerfeld_coefficient_mJ_per_K2_per_mol_of_atoms": 0.007, "density_g_per_cm3": 6.36, "volume_Å3_per_atom": 25.96, "magnetic_order": "none", "formation_energy_with_spin_orbit_eV_per_atom": -0.491, "band_gap_with_spin_orbit_eV": 0.0, "states_at_fermi_level_with_spin_orbit_per_eV_per_atom": 0.0, "dimensions_of_bonding": 3, "is_polar": false, "nearest_neighbours_Å": {"Cu–Se": 2.39, "Li–Se": 2.51, "Tl–Se": 2.69}, "neighbours": {"Li": "4 Se at 2.51 Å [LiSe₄ tetrahedron, angles 104 to 112°]", "Tl1": "4 Se at 2.69 Å [TlSe₄ tetrahedron]", "Tl2": "4 Se at 2.69 Å [TlSe₄ tetrahedron, angles 107 to 115°]", "Cu": "4 Se at 2.39 Å [CuSe₄ tetrahedron, angles 105 to 112°]", "Se": "1 Cu at 2.39 Å, 1 Li at 2.51 Å and 2 Tl at 2.69 Å"}, "lowest_mixture_of_other_formulas": [{"formula": "TlSe", "space_group": "I4/mcm", "share_of_atoms": 0.458, "formation_energy_eV_per_atom": -0.371, "structure_is_from": "the Materials Project"}, {"formula": "CuSe2", "space_group": "Pnnm", "share_of_atoms": 0.25, "formation_energy_eV_per_atom": -0.147, "structure_is_from": "the Materials Project"}, {"formula": "Li2Se", "space_group": "Fm-3m", "share_of_atoms": 0.188, "formation_energy_eV_per_atom": -1.42, "structure_is_from": "the Materials Project"}, {"formula": "TlCu2Se2", "space_group": "I4/mmm", "share_of_atoms": 0.104, "formation_energy_eV_per_atom": -0.312, "structure_is_from": "the Materials Project"}], "energy_above_that_mixture_meV_per_atom": 9}, "notes_on_the_results": {"notes": ["The states at the Fermi level are averaged over about 0.1 eV. The mesh of k-points doesn't resolve so few, so they and the Sommerfeld coefficient are only rough.", "Through its 4 Se, Li shares corners with 8 Tl and 4 Cu. Through its 4 Se, each Tl shares corners with 4 Li, 4 Tl (Tl–Se–Tl 103°) and 4 Cu. Through its 4 Se, Cu shares corners with 4 Li and 8 Tl.", "The relaxed crystal is itself among the listed phases, one from OQMD.", "No lower state came from starting with parallel spins.", "Any gap is under 0.05 eV, as the valence and conduction bands touch or nearly do. They are at most 0.02 eV apart.", "With spin–orbit coupling any gap is at most 0.05 eV."], "on_the_method": {"known_error": "On compounds with a large volume per atom in our tests, it missed measured formation enthalpies by 0.06 eV per atom and volumes by 1.7% on average. Its competing phases and elements may have used any of our builds. Put on one zero, their energies agreed within 0.13 meV per atom in nine of ten, but about one magnetic run in fifty ended in another state."}}, "run_times": {"relaxation_and_ground_state": ["The learned potential PET-MAD, first guess at the structure, which DFT may not use (8 atoms): 21 s on 4 vCPUs (AMD EPYC).", "r²SCAN+rVV10 single point, 4 runs (8 atoms): from 10 s (144 k-points, light settings) to 29 s (144 k-points, spin-polarised, light settings) on 4 vCPUs, summing to 79 s.", "r²SCAN+rVV10 single point (8 atoms, 432 k-points): 7 s on 16 vCPUs (AMD EPYC).", "r²SCAN+rVV10 relaxation (8 atoms, 200 k-points, 5 steps): 8 s on 16 vCPUs (AMD EPYC).", "r²SCAN+rVV10 single point with band energies, 2 runs (8 atoms, 245 k-points): 12 s (bands at 162 k-points) and 29 s (bands at 542 k-points) on 16 vCPUs (AMD EPYC).", "r²SCAN+rVV10 single point with band energies (8 atoms, 245 k-points, bands at 3 k-points): 27 s on 4 vCPUs (Intel Xeon).", "r²SCAN+rVV10 single point with density of states (8 atoms, 5×5×5 k-mesh, 10×10×10 k-mesh for the density of states): 25 s on 16 vCPUs (Intel Xeon).", "r²SCAN+rVV10+SOC single point with density of states (8 atoms, 5×5×5 k-mesh, 10×10×10 k-mesh for the density of states): 68 s on 16 vCPUs (AMD EPYC).", "r²SCAN+rVV10+SOC single point with band energies (8 atoms, 5×5×5 k-mesh, bands at 8 k-points): 11 s on 16 vCPUs (AMD EPYC).", "Together these used 51 vCPU-minutes."]}}